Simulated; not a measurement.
{"formula": "C16H15N3O3S", "space_group": "P-1", "property": "relaxed structure and formation energy", "method": {"name": "r²SCAN+rVV10", "program": "dft", "known_error": "On molecular and organic crystals with hydrogen in our tests, none with a Hubbard U, it put 14 formation energies 0.1 eV per atom below their measured enthalpies, and made volumes 5% too small, on average. Its competing phases and elements may have used any of our builds. Put on one zero, their energies agreed within 0.13 meV per atom in nine of ten, but about one magnetic run in fifty ended in another state."}, "notes": ["The hull is built from a list of measured and predicted phases of these elements, in the same method. Most of those were relaxed by a learned potential and then loosely by DFT, which in a few left the potential's cell as it was.", "The formation energy leaves out zero-point energy, which matters with so much hydrogen, and in our tests those of compounds rich in N–H bonds lay 0.06 to 0.19 eV per atom below their measured enthalpies.", "The cohesive energy is relative to free atoms, and not to free molecules.", "An organic compound can lie far above the hull and still keep, since its bonds change only over high barriers.", "The groups are judged by their atoms' distances, and leave out bonds to metals.", "A label such as C1 counts that element's sites, in the structure's order.", "The formation energy is relative to graphite, H₂ molecules, O₂ molecules, N₂ molecules and orthorhombic S₈.", "Our list of phases has no other structure of this formula, so none was compared.", "In a crystal of molecules, the gap in r²SCAN+rVV10 was typically 35 to 45% narrower than by G₀W₀ in our tests."], "structure": {"cell": {"a": 8.079, "b": 9.411, "c": 10.744, "alpha": 97.52, "beta": 105.81, "gamma": 111.82}, "sites": [["C", "2i", 0.0146, 0.3619, 0.3974], ["C", "2i", 0.0209, 0.6088, 0.1441], ["C", "2i", 0.05, 0.1223, 0.1307], ["C", "2i", 0.048, 0.5706, 0.7125], ["C", "2i", 0.0578, 0.0442, 0.7281], ["C", "2i", 0.0816, 0.5433, 0.246], ["C", "2i", 0.0969, 0.9716, 0.8298], ["C", "2i", 0.1301, 0.9793, 0.3356], ["C", "2i", 0.1762, 0.9069, 0.4431], ["C", "2i", 0.1723, 0.4384, 0.9197], ["C", "2i", 0.2343, 0.1417, 0.1917], ["C", "2i", 0.2239, 0.4107, 0.4667], ["C", "2i", 0.2421, 0.6171, 0.7801], ["C", "2i", 0.2762, 0.0719, 0.2951], ["C", "2i", 0.3032, 0.5515, 0.8813], ["C", "2i", 0.4214, 0.0697, 0.8509], ["H", "2i", 0.0148, 0.1777, 0.0514], ["H", "2i", 0.1255, 0.6983, 0.1171], ["H", "2i", 0.1673, 0.1161, 0.6941], ["H", "2i", 0.2209, 0.3891, 1.0003], ["H", "2i", 0.2502, 0.3974, 0.5684], ["H", "2i", 0.2715, 0.3337, 0.4153], ["H", "2i", 0.326, 0.9477, 0.5027], ["H", "2i", 0.3094, 0.654, 0.5268], ["H", "2i", 0.3458, 0.2141, 0.1595], ["H", "2i", 0.344, 0.7068, 0.7517], ["H", "2i", 0.4202, 0.0875, 0.3446], ["H", "2i", 0.3883, 0.0144, 0.7462], ["H", "2i", 0.4542, 0.5885, 0.9303], ["H", "2i", 0.4424, 0.1929, 0.8609], ["H", "2i", 0.4509, 0.9347, 0.0861], ["O", "2i", 0.2723, 0.9843, 0.8964], ["O", "2i", 0.3942, 0.5131, 0.2583], ["O", "2i", 0.4208, 0.7798, 0.3484], ["N", "2i", 0.045, 0.7966, 0.4664], ["N", "2i", 0.1159, 0.7378, 0.5688], ["N", "2i", 0.3421, 0.5757, 0.4736], ["S", "2i", 0.3289, 0.6107, 0.3274]], "relaxed_in": "r²SCAN+rVV10", "before_relaxation": {"source": "a measured one from the Crystallography Open Database", "space_group": "P-1", "cell": {"a": 8.244, "b": 9.596, "c": 11.138, "alpha": 95.38, "beta": 107, "gamma": 112.47}, "sites": [["C", "2i", 0.0146, 0.363, 0.3983], ["C", "2i", 0.017, 0.6077, 0.148], ["C", "2i", 0.0406, 0.1154, 0.1354], ["C", "2i", 0.0481, 0.5686, 0.71], ["C", "2i", 0.0645, 0.0486, 0.7263], ["C", "2i", 0.078, 0.5442, 0.2488], ["C", "2i", 0.1033, 0.9786, 0.8268], ["C", "2i", 0.1213, 0.9766, 0.3384], ["C", "2i", 0.1667, 0.9032, 0.4444], ["C", "2i", 0.1737, 0.4403, 0.9152], ["C", "2i", 0.2229, 0.138, 0.1986], ["C", "2i", 0.2229, 0.4113, 0.4652], ["C", "2i", 0.2402, 0.6154, 0.7767], ["C", "2i", 0.2646, 0.0698, 0.3002], ["C", "2i", 0.3007, 0.5513, 0.8764], ["C", "2i", 0.4265, 0.0772, 0.8535], ["H", "2i", 0.0139, 0.1628, 0.0679], ["H", "2i", 0.1037, 0.6823, 0.1229], ["H", "2i", 0.1608, 0.1119, 0.7016], ["H", "2i", 0.216, 0.3983, 0.983], ["H", "2i", 0.2459, 0.3969, 0.5526], ["H", "2i", 0.2607, 0.3448, 0.4201], ["H", "2i", 0.2915, 0.9372, 0.4973], ["H", "2i", 0.309, 0.636, 0.513], ["H", "2i", 0.3185, 0.1997, 0.1726], ["H", "2i", 0.3282, 0.6911, 0.7533], ["H", "2i", 0.3879, 0.0861, 0.3429], ["H", "2i", 0.3974, 0.0281, 0.7659], ["H", "2i", 0.4288, 0.5831, 0.9182], ["H", "2i", 0.4411, 0.1819, 0.8582], ["H", "2i", 0.4587, 0.9224, 0.0923], ["O", "2i", 0.2784, 0.9943, 0.8961], ["O", "2i", 0.387, 0.5215, 0.2636], ["O", "2i", 0.4108, 0.7772, 0.3489], ["N", "2i", 0.0392, 0.7935, 0.466], ["N", "2i", 0.1129, 0.7348, 0.5687], ["N", "2i", 0.338, 0.5737, 0.4695], ["S", "2i", 0.3226, 0.6123, 0.3291]]}}, "values": {"formation_energy_eV_per_atom": -0.104, "energy_above_hull_meV_per_atom": 281, "cohesive_energy_eV_per_atom": 4.96, "band_gap_eV": 2.04, "gap_is_direct": false, "least_direct_gap_eV": 2.16, "density_g_per_cm3": 1.55, "volume_Å3_per_atom": 9.27, "magnetic_order": "none", "covalent_groups_of_non_metals_per_formula_unit": {"C16H15N3O3S": 1}, "dimensions_of_bonding": 0, "is_polar": false, "nearest_neighbours_Å": {"H–N": 1.03, "C–H": 1.08, "C–N": 1.29, "C–O": 1.35, "C–C": 1.38, "O–S": 1.44}, "neighbours": {"C1": "1 N at 1.30 Å and 2 C at 1.47 and 1.51 Å", "C2, C3, C5, C10, C11, C13, C14 and C15": "1 H at 1.08 Å and 2 C at 1.38 to 1.40 Å (C–C–C 119 to 121°)", "C4 and C8": "3 C at 1.40 to 1.47 Å", "C6": "2 C at 1.39 and 1.41 Å (122° apart) and 1 S at 1.77 Å", "C7": "1 O at 1.35 Å and 2 C at 1.39 and 1.40 Å", "C9": "1 H at 1.09 Å, 1 N at 1.29 Å and 1 C at 1.45 Å (N–C–C 121°)", "C12": "2 H at 1.09 Å (107° apart), 1 N at 1.47 Å and 1 C at 1.51 Å (N–C–C 113°)", "C16": "3 H at 1.09 Å and 1 O at 1.43 Å", "H1, H2, H3, H4, H5, H6, H7, H9, H10, H11, H12, H13, H14 and H15": "1 C at 1.08 to 1.09 Å", "H8": "1 N at 1.03 Å, facing 1 N at 2.12 Å (N–H···N 153°)", "O1": "2 C at 1.35 and 1.43 Å (117° apart)", "O2 and O3": "1 S at 1.44 Å", "N1 and N2": "1 C at 1.29 to 1.30 Å and 1 N at 1.38 Å (C–N–N 113 to 114°)", "N3": "1 H at 1.03 Å, 1 C at 1.47 Å and 1 S at 1.63 Å (C–N–S 114°)", "S": "2 O at 1.44 Å (119° apart), 1 N at 1.63 Å and 1 C at 1.77 Å"}, "lowest_mixture_of_other_formulas": [{"formula": "C", "share_of_atoms": 0.408}, {"formula": "(NH4)2S", "space_group": "Fm-3m", "share_of_atoms": 0.289, "formation_energy_eV_per_atom": -0.377, "structure_is_from": "OQMD"}, {"formula": "(NH4)2CO3·H2O", "space_group": "Pnma", "share_of_atoms": 0.224, "formation_energy_eV_per_atom": -0.855, "structure_is_from": "OQMD"}, {"formula": "H2O", "space_group": "R-3", "share_of_atoms": 0.079, "formation_energy_eV_per_atom": -1.067, "structure_is_from": "the Materials Project"}], "energy_above_that_mixture_meV_per_atom": 281}, "measured": ["Measured at an unlisted temperature: a = 8.244 Å, b = 9.596 Å, c = 11.138 Å, α = 95.38°, β = 107.00° and γ = 112.47° (Aman et al., CrystEngComm, 2014; COD 7213742). The relaxed volume is 7.0% smaller. In the measured cell, the relaxed fractional coordinates put every atom but H within 0.14 Å of its measured place, and every H within 0.30 Å. A measured place of H is often rough, above all where it was found with X-rays, which hardly see H and put it too near the atom that it is bonded to."], "notes_on_the_results": {"notes": ["DFT reaches this structure both by itself and after a learned potential has taken the relaxation's first steps. No distortion of lower symmetry was looked for, except any that an order of spins or orbitals brings, so the crystal may be unstable against one.", "Its volume ends 7% smaller than in the measured structure from which it began. The calculation leaves out thermal and zero-point expansion.", "The strongest bonds, judged by their lengths, form separate C₁₆H₁₅O₃N₃S groups, and the shortest contact between those is H–N at 2.12 Å. Between atoms other than H it is C–O at 2.98 Å.", "No moments survive from a start with parallel spins.", "The band gap is indirect, from the zone-boundary point k = (−0.5, 0.5, 0.5) to the zone-boundary point k = (0.5, −0.5, 0). The least direct gap lies at the zone-boundary point k = (−0.5, 0.5, 0.5). Here k is in the reciprocal axes of the conventional cell."]}, "run_times": {"relaxation_and_ground_state": ["The learned potential PET-MAD, first guess at the structure, which DFT may not use (76 atoms): 30 s on 4 vCPUs (Intel Xeon).", "r²SCAN+rVV10 single point, 2 runs (76 atoms, 12 k-points, spin-polarised): 12 to 17 s each on 16 vCPUs (AMD EPYC).", "r²SCAN+rVV10 relaxation, 4 runs (76 atoms): from 12 s (18 k-points, 2 steps) to 45 s (12 k-points, 15 steps) on 16 vCPUs (AMD EPYC), summing to 1.9 min.", "r²SCAN+rVV10 single point with band energies, 3 runs (76 atoms, 18 k-points): from 20 s (bands at 30 k-points) to 26 s (bands at 70 k-points) on 16 vCPUs (AMD EPYC), summing to 68 s.", "Together these used 57 vCPU-minutes."]}}